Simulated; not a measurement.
{"formula": "C16H12FeN8", "space_group": "C2/c", "property": "spin–orbit splittings at the band edges", "method": {"name": "r²SCAN with spin–orbit coupling", "program": "dft", "known_error": "In our tests on 11 semiconductors with no atom heavier than tellurium, r²SCAN's split-off energies were typically 5% under the measured ones (in Carrier and Wei, arXiv:cond-mat/0403409), while its gaps are usually too narrow, and its spin splittings have had only one test against measurement (Sakano et al., arXiv:1205.3005)."}, "notes": ["The bands, and so the gap, were made self-consistent with spin–orbit coupling, with no atom moved.", "The crystal has an inversion, which with time reversal keeps every level twofold, so no band's spins are split.", "Coordinates of k are in the reciprocal axes of the conventional cell.", "The remaining notes are on the crystal's structure and ground state.", "The gap in r²SCAN+rVV10 is typically 20 to 30% too narrow, by our tests."], "caution": "The crystal's structure or ground state is in some doubt; see the notes after the results.", "structure": {"cell": {"a": 15.967, "b": 9.352, "c": 12.361, "beta": 123.12}, "sites": [["Fe", "4c", 0.25, 0.25, 0], ["C", "8f", 0.0442, 0.172, 0.9427], ["C", "8f", 0.0549, 0.1531, 0.2697], ["C", "8f", 0.1101, 0.2885, 0.3345], ["C", "8f", 0.1062, 0.3516, 0.4338], ["C", "8f", 0.1166, 0.1682, 0.7169], ["C", "8f", 0.1523, 0.4817, 0.4841], ["C", "8f", 0.1657, 0.3597, 0.2952], ["C", "8f", 0.2098, 0.4899, 0.3497], ["N", "8f", 0.047, 0.135, 0.5991], ["N", "8f", 0.1274, 0.2044, 0.9871], ["N", "8f", 0.1829, 0.1928, 0.8221], ["N", "8f", 0.2017, 0.4468, 0.9412], ["H", "8f", 0.0584, 0.1345, 0.1849], ["H", "8f", 0.0667, 0.3005, 0.4719], ["H", "8f", 0.0929, 0.0623, 0.3346], ["H", "8f", 0.1486, 0.4662, 0.0595], ["H", "8f", 0.1738, 0.3147, 0.2205], ["H", "8f", 0.2517, 0.4516, 0.8188]], "relaxed_in": "r²SCAN+rVV10", "starting_structure": "a measured one from the Crystallography Open Database"}, "values": {"r²SCAN_gap_without_the_coupling_eV": 2.1, "r²SCAN_gap_with_the_coupling_eV": 2.1, "valence_top_at": "near k = (0, 0.5, 0)", "conduction_bottom_at": "near k = (0, 0.33, 0)", "valence_spin_splitting_meV": 0, "valence_spin_splitting_coefficient_α_eV_Å": 0, "conduction_spin_splitting_meV": 0, "conduction_spin_splitting_coefficient_α_eV_Å": 0}, "ground_state": {"method": "r²SCAN+rVV10", "program": "dft", "energy_above_hull_meV_per_atom": 237, "magnetic_order": "none"}, "notes_on_the_results": {"notes": ["Without the coupling, neither edge is a threefold level that lies clear of the other bands, so no split-off energy is given.", "The remaining notes are on the crystal's structure and ground state.", "Its volume ends 11% smaller than in the measured structure from which it began. The calculation leaves out thermal and zero-point expansion.", "An atom of Fe has a shortest bond of 1.92 Å, against 2.15 in the starting structure. So it may have ended in a lower spin state than the real crystal's, and then the structure, moments and gap aren't the real one's."]}, "run_times": {"this_property": ["r²SCAN single point, 2 runs (74 atoms): 9 s (16 k-points) and 14 s (48 k-points) on 16 vCPUs (AMD EPYC).", "r²SCAN single point with band energies, 2 runs (74 atoms, 16 k-points): 15 s (bands at 18 k-points) and 30 s (bands at 60 k-points) on 16 vCPUs (AMD EPYC).", "r²SCAN+SOC single point with band energies (74 atoms, 16 k-points, with a search for the band edges over many further k-points): 44 s on 16 vCPUs (AMD EPYC).", "Together these used 30 vCPU-minutes."]}}